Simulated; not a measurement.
{"formula": "Ba3CaBi2O9", "space_group": "P-3m1", "property": "Seebeck coefficient against doping and temperature", "of": {"carriers": "electrons"}, "method": {"name": "Boltzmann equation at a constant relaxation time, on r²SCAN's bands with spin–orbit coupling", "program": "The DFT code and BoltzTraP2 26.3.1", "known_error": "In our tests on 18 doped crystals with gaps under 1 eV in r²SCAN, it missed 76 measured coefficients by 24 μV/K in the median, and nine in ten by under 100."}, "notes": ["BoltzTraP2 interpolated the bands from 128 k-points that symmetry leaves distinct, and misses further points near the edges by about 2 meV.", "The undoped values hang on the gap, and the coefficient above all on the assumption that electrons and holes have the same relaxation time. At 300 K they hold only for a perfect crystal, since a real one's defects can outnumber so few carriers. At 300 K the coefficient can be tens of μV/K off, since the sums count no state over 18 kT from the Fermi level.", "Each mass is that of one parabolic band with as many electrons and the same conductivity or Seebeck coefficient. Those are of the electrons alone, and count the undoped crystal's own among them.", "The values without an axis are for grains of all orientations side by side.", "While one sign of carrier conducts, the coefficient depends on how the relaxation time changes with energy, and not on its length. The second set of values has scattering in proportion to the density of states, which in doped crystals missed measurements by more, nearly always falling short, and sometimes had the wrong sign.", "The highest power factor is sought among the dopings of 10¹⁷ to 10²¹ per cm³ that give the coefficient the carriers' own sign, and leave the Fermi level within 0.5 eV of the gap.", "Doping only moves the Fermi level in the static crystal's bands, which is crude at 10²¹ per cm³. Phonon drag and polarons are left out, and whether the crystal can be so doped or so heated isn't calculated."], "caution": "Some of these results are doubtful; see the notes after them.", "structure": {"cell": {"a": 6.065, "c": 7.454}, "sites": [["Ba", "1a", 0, 0, 0], ["Ba", "2d", "1/3", "2/3", 0.3392], ["Ca", "1b", 0, 0, 0.5], ["Bi", "2d", "1/3", "2/3", 0.8301], ["O", "3e", 0.5, 0, 0], ["O", "6i", 0.1716, 0.8284, 0.6794]], "relaxed_in": "r²SCAN", "starting_structure": "a calculated one from the Alexandria database"}, "values": {"net_doping_per_cm3": [1e+18, 1e+19, 1e+20, 1e+21], "seebeck_coefficient_microvolt_per_K": {"300 K": [-311, -135, -38, null], "600 K": [-360, -214, -74, null], "900 K": [-233, -231, -107, null]}, "seebeck_coefficient_with_scattering_by_density_of_states_microvolt_per_K": {"300 K": [-259, -94, -16, null], "600 K": [-329, -162, -35, null], "900 K": [-244, -191, -56, null]}, "seebeck_coefficient_by_axis_microvolt_per_K": {"a": {"300 K": [-312, -136, -39, null], "600 K": [-362, -216, -77, null], "900 K": [-237, -235, -111, null]}, "c": {"300 K": [-309, -132, -34, null], "600 K": [-354, -208, -66, null], "900 K": [-223, -222, -95, null]}}, "conductivity_over_relaxation_time_1e18_per_ohm_m_s": {"300 K": [0.11, 1.1, 8.9, null], "600 K": [0.13, 1.0, 8.7, null], "900 K": [0.67, 1.2, 8.4, null]}, "conductivity_over_relaxation_time_by_axis_1e18_per_ohm_m_s": {"a": {"300 K": [0.12, 1.2, 9.9, null], "600 K": [0.14, 1.1, 9.7, null], "900 K": [0.73, 1.3, 9.5, null]}, "c": {"300 K": [0.096, 0.91, 6.8, null], "600 K": [0.11, 0.84, 6.5, null], "900 K": [0.53, 0.96, 6.2, null]}}, "undoped_seebeck_coefficient_microvolt_per_K": {"300 K": -690, "600 K": -336, "900 K": -228}, "undoped_seebeck_coefficient_with_scattering_by_density_of_states_microvolt_per_K": {"300 K": -851, "600 K": -396, "900 K": -250}, "undoped_seebeck_coefficient_by_axis_microvolt_per_K": {"a": {"300 K": -697, "600 K": -340, "900 K": -231}, "c": {"300 K": -671, "600 K": -327, "900 K": -218}}, "undoped_conductivity_over_relaxation_time_1e18_per_ohm_m_s": {"300 K": 0.00012, "600 K": 0.064, "900 K": 0.62}, "undoped_conductivity_over_relaxation_time_by_axis_1e18_per_ohm_m_s": {"a": {"300 K": 0.00013, "600 K": 0.07, "900 K": 0.69}, "c": {"300 K": 0.0001, "600 K": 0.054, "900 K": 0.5}}, "undoped_carriers_of_each_sign_per_cm3": {"300 K": 950000000000000.0, "600 K": 5.6e+17, "900 K": 5.9e+18}, "fermi_level_above_the_conduction_band_bottom_eV": {"300 K": [-0.03, 0.06, 0.28, null], "600 K": [-0.1, 0.02, 0.27, null], "900 K": [-0.07, -0.01, 0.25, null]}, "conductivity_mass_in_electron_masses": {"300 K": [0.25, 0.26, 0.32, null], "600 K": [0.27, 0.28, 0.33, null], "900 K": [0.29, 0.3, 0.34, null]}, "seebeck_mass_in_electron_masses": {"300 K": [0.24, 0.24, 0.27, null], "600 K": [0.25, 0.25, 0.28, null], "900 K": [0.26, 0.26, 0.28, null]}, "highest_power_factor_over_relaxation_time_1e10_W_per_m_K2_s": {"300 K": 2.0, "600 K": 5.4, "900 K": 9.8}, "doping_at_that_power_factor_per_cm3": {"300 K": 1e+19, "600 K": 3e+19, "900 K": 7e+19}, "seebeck_coefficient_at_that_power_factor_microvolt_per_K": {"300 K": -130, "600 K": -135, "900 K": -131}, "gap_of_these_bands_eV": 0.54}, "ground_state": {"method": "r²SCAN", "program": "dft", "energy_above_hull_meV_per_atom": 7, "magnetic_order": "none"}, "notes_on_the_results": {"notes": ["The undoped crystal's own electrons and holes change the coefficient by 10 μV/K or more up to 10¹⁸ per cm³ at 600 K and up to 10¹⁹ at 900 K, and the second set's often at heavier doping and lower temperature too. Those values hang on the gap, and on giving electrons and holes the same relaxation time. r²SCAN usually makes a gap too narrow. HSE06 gives these bands a gap of 1.38 eV.", "The bands have a gap of 0.54 eV, against a gap of 0.54 eV without spin–orbit coupling.", "Within 0.3 eV of their bottom, the conduction bands have minima at Γ (one valley).", "A null Seebeck coefficient at one doping is where the Fermi level would lie over 0.5 eV beyond the gap, which wasn't calculated.", "The remaining notes are on the crystal's structure and ground state.", "The crystal lies 7 meV per atom above another structure of this formula, one from the Materials Project in space group Immm.", "At its size, the gap in r²SCAN is typically 20 to 40% too narrow, by our tests, and can be under half the real one."]}, "run_times": {"this_property": ["r²SCAN+SOC single point with band energies, 3 runs (15 atoms, 100 k-points): from 15 s (bands at 24 k-points) to 47 s (bands at 114 k-points) on 16 vCPUs (Intel Xeon), summing to 92 s.", "BoltzTraP2, band interpolation and Boltzmann transport (15 atoms, 15 bands, 128 irreducible k-points): 6 s on 4 vCPUs (AMD EPYC).", "BoltzTraP2, band interpolation and search for valleys (15 atoms, 15 bands, 128 irreducible k-points): 2 s on 4 vCPUs (AMD EPYC).", "Together these used 25 vCPU-minutes."]}}